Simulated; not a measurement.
{"formula": "Hf2ON2", "space_group": "P1", "property": "band gap", "method": {"name": "HSE06, without phonons or spin–orbit coupling, but for the values that name the coupling", "program": "dft", "known_error": "In our tests on 150 semiconductors to which it gave 1 to 4 eV, HSE06 missed the measured gap by 0.3 eV on average, and was up to about 1 eV too narrow in ionic ones."}, "notes": ["HSE06's band edges were sought on its k-mesh, at points where the ground state's bands lie at or near their edges, and where its own levels pointed to a narrower gap. So a place that symmetry doesn't fix is usually taken from those bands, and is only rough.", "The change that spin–orbit coupling makes to the gap is from HSE06 made self-consistent with it.", "Coordinates of k are in the reciprocal axes of the conventional cell."], "caution": "The crystal's structure or ground state is in some doubt; see the notes after the results.", "structure": {"cell": {"a": 8.681, "b": 8.705, "c": 8.712, "alpha": 109.54, "beta": 109.54, "gamma": 109.22}, "sites": [["Hf", "1a", 0, 0, 0], ["Hf", "1a", 0.0004, 0.5081, 0.494], ["Hf", "1a", 0.0399, 0.3023, 0.8128], ["Hf", "1a", 0.2172, 0.2576, 0.5354], ["Hf", "1a", 0.2505, 0.0463, 0.7817], ["Hf", "1a", 0.2579, 0.5555, 0.2785], ["Hf", "1a", 0.2831, 0.8266, 0.0201], ["Hf", "1a", 0.4679, 0.7937, 0.7494], ["Hf", "1a", 0.4982, 0.5835, 0.0682], ["Hf", "1a", 0.5049, 0.0779, 0.5669], ["Hf", "1a", 0.5296, 0.2898, 0.3021], ["Hf", "1a", 0.7072, 0.7572, 0.5239], ["Hf", "1a", 0.7605, 0.044, 0.2793], ["Hf", "1a", 0.762, 0.5521, 0.79], ["Hf", "1a", 0.7959, 0.3377, 0.0407], ["Hf", "1a", 0.9773, 0.8036, 0.2574], ["O", "1a", 0.0123, 0.2694, 0.0521], ["O", "1a", 0.2692, 0.511, 0.5219], ["O", "1a", 0.4796, 0.3211, 0.5378], ["O", "1a", 0.5127, 0.0367, 0.3198], ["O", "1a", 0.5247, 0.0771, 0.8287], ["O", "1a", 0.7043, 0.5313, 0.0054], ["O", "1a", 0.7987, 0.5524, 0.5578], ["O", "1a", 0.9812, 0.0149, 0.7383], ["N", "1a", 0.0215, 0.7666, 0.018], ["N", "1a", 0.0237, 0.5849, 0.2892], ["N", "1a", 0.2022, 0.7701, 0.7402], ["N", "1a", 0.2251, 0.0041, 0.5117], ["N", "1a", 0.2384, 0.5778, 0.0429], ["N", "1a", 0.2844, 0.088, 0.0521], ["N", "1a", 0.3038, 0.3181, 0.8185], ["N", "1a", 0.482, 0.5022, 0.2765], ["N", "1a", 0.4884, 0.8196, 0.5069], ["N", "1a", 0.5256, 0.8088, 0.0102], ["N", "1a", 0.7179, 0.7798, 0.7887], ["N", "1a", 0.7314, 0.2695, 0.2291], ["N", "1a", 0.7705, 0.8212, 0.3322], ["N", "1a", 0.7815, 0.3041, 0.7715], ["N", "1a", 0.9832, 0.288, 0.5551], ["N", "1a", 0.9935, 0.0622, 0.2472]], "relaxed_in": "r²SCAN", "starting_structure": "a calculated one from the Materials Project"}, "values": {"band_gap_eV": 3.13, "gap_type": "indirect", "valence_top_at": "near k = (0.2, 0.27, −0.2)", "conduction_bottom_at": "Γ", "least_direct_gap_eV": 3.17, "least_direct_gap_at": "Γ", "band_gap_with_spin_orbit_eV": 3.13, "least_direct_gap_with_spin_orbit_eV": 3.17}, "ground_state": {"method": "r²SCAN", "program": "dft", "energy_above_hull_meV_per_atom": 6, "band_gap_eV": 2.4, "band_gap_with_spin_orbit_eV": 2.39, "magnetic_order": "none"}, "notes_on_the_results": {"notes": ["At their nearest, the two edges' k-points lie 0.29 Å⁻¹ apart.", "The remaining notes are on the crystal's structure and ground state.", "The crystal lies 6 meV per atom above another structure of this formula, one from the Materials Project in space group P1 too but with its atoms arranged differently."]}, "run_times": {"this_property": ["HSE06 single point with band energies (40 atoms, 3×3×3 k-mesh, bands at 8 k-points): 4.6 min on 32 vCPUs (Intel Xeon).", "HSE06 single point with band energies (40 atoms, 8 k-points, bands at 1 k-point): 41 s on 16 vCPUs (AMD EPYC).", "HSE06+SOC single point with band energies (40 atoms, 8 k-points, bands at 1 k-point): 4.2 min on 32 vCPUs (AMD EPYC).", "Together these used 4.8 vCPU-hours."]}}